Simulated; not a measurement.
{"step": "Rh(C2H4)2(Cp)* → Rh(cyclo[CCHCHCHCH])(C2H4)2* + H*", "abbreviations": {"Cp": "cyclopentadienyl, C5H5"}, "face": "Rh(100)", "about": "Part of a network of reactions for the thermal atomic layer deposition of Rh on itself. The slab was cut from the crystal at rev-vdW-DF2's lattice (a = 3.811 Å), and is 7.6 Å thick, with its lowest 60% of atoms held. In rev-vdW-DF2 its surface energy is 14% above that of the lowest face that was tried, (111). In rev-vdW-DF2's tests of this slab with Cl, CO and an adatom, a finer k-mesh than the energies' moved an energy of adsorption by up to 0.01 eV (0.6%), a wider cell (where the site was the same) by 0.007 eV (0.4%), and more held layers by 0.02 eV (1.1%), where the percentages are of those energies' mean size.", "method": "Plane-wave PAW DFT in our DFT code. rev-vdW-DF2 made the structures and vibrations, from starts that learned potentials proposed, and r²SCAN+rVV10, optB88-vdW and RPBE are single points on those structures. optB88-vdW is close kin to rev-vdW-DF2, so their agreement shows little, and RPBE has no dispersion, so it binds large fragments too weakly. A star marks what is adsorbed. Each fragment is alone in its cell on a clean face, where a film that grows is crowded and rough. Energies are electronic, with no zero-point energy unless they say so. The slab is Rh125, with its lowest 75 atoms held, in a cell of 1.82 nm² by 25 Å, with a dipole correction. Its k-mesh is 2×2 shifted for structures and 3×3 shifted for energies, which are extrapolated from a Gaussian smearing of 0.2 eV. Each energy had a search for lower electronic states. rev-vdW-DF2's also tested for a magnet, and the other methods have spin only where it found one. Wavenumbers are with the slab held still, so by the reduced mass the stretch of a bond to one of its atoms is too low, by up to about half where that atom is much the lighter. Reactants and products are each at their lowest found, and apart, from runs that aren't among those timed here. For a metal complex that any cycle doses, a whole silane, H2, O2, O3 and N2O, that is only among the forms in which it lands from the gas. Free molecules and solids were relaxed in rev-vdW-DF2 too, in cells and meshes of their own, and each method has one cutoff for them and the slab. Atoms count as bonded within 1.22 times the sum of their covalent radii plus 0.1 Å, and hollows of different stacking aren't told apart.", "search": "The learned potential PET-MAD began 18 scans and 40 guesses with the bonds half made, and refined the lowest, which it also tried at 24 other places. Another learned potential climbed from 32 copies of the lowest tops. A second search began from a low pose of Rh(C2H4)2(Cp)* that DFT had relaxed, and DFT also tried pulling that apart. DFT tried 3 of the lowest paths, and a lower one may exist. Moves between sites and conformers are taken to be faster than the step. One calculator jumped between all these structures, which is the likely cause of any warning on its trajectory's energy.", "known_errors": ["Against 15 barriers of small molecules on Ru, Rh, Ir and NiAl, derived from measurements (three are those of functionals that match molecular beams, one of them RPBE), the mean absolute error was 0.41 eV (46% of the mean size) in rev-vdW-DF2, 0.50 (55%) in r²SCAN+rVV10, 0.35 (39%) in optB88-vdW and 0.16 (18%) in RPBE. On average rev-vdW-DF2 put the 7 from the gas 0.56 eV (77%) too low, the 5 splittings on the surface 0.29 eV (31%) too low and the 3 recombinations 0.28 eV (22%) too high. In rev-vdW-DF2, 29 differences between them of over 0.2 eV (0.87 on average) were 58% off, and 86% had the right sign. So rev-vdW-DF2 missed our pass mark (0.2 eV and 25%, with differences under 50% off and 85% right in sign). RPBE met it. Trends between faces are barely tested. No measured case had a halogen, a precursor or a large ligand, or was on Mo or a silicide.", "In all 26 whole reactions that were checked against tabulated enthalpies (of metal halides, carbonyls and RuO₄), all four methods put the way from the gaseous precursor to the film too far uphill, by a mean 1.6 to 1.9 eV a molecule (47% to 57% of the mean size). Their spread doesn't show this error, and how it's shared among the steps is unknown.", "A random 162 steps were searched again on PET-MAD alone, about three times as hard and from another seed. In rev-vdW-DF2 its top was over 0.1 eV lower (about 14% of a typical barrier) in 24, and that much higher in 11. Only 10 of the lower ones were converged saddles that lead to the products, and those were at most 0.5 eV lower.", "As a test of the program alone, VASP made r²SCAN+rVV10 single points on the same structures for 1099 steps of smaller fragments without spin. Its barriers differed from our DFT code's by a mean 0.004 eV (0.6% of their mean size), and by at most 0.03."], "outcome": "The top is a saddle that was converged on DFT's forces, with a negative curvature along its mode. DFT relaxations from its two sides gave the structures before and after it. Those could stop at 0.05 eV/Å, so either may be a shelf and no true minimum.", "top_above_the_reactants_eV": {"rev-vdW-DF2": 0.44, "r²SCAN+rVV10": 0.38, "optB88-vdW": 0.54, "RPBE": 0.64, "range": "0.26 eV, 52% of their mean size (0.16 eV without RPBE)"}, "top_above_the_free_molecule_eV": {"rev-vdW-DF2": -2.97, "r²SCAN+rVV10": -3.69, "optB88-vdW": -2.71, "RPBE": -0.11, "range": "3.58 eV, 151% of their mean size (0.98 eV without RPBE)", "signs": "agree"}, "reaction_energy_eV": {"rev-vdW-DF2": -0.63, "r²SCAN+rVV10": -0.61, "optB88-vdW": -0.64, "RPBE": -0.64, "range": "0.03 eV, 5% of their mean size (0.03 eV without RPBE)", "signs": "agree"}, "rates": {"about": "By transition-state theory, at kT/h over the highest in free energy of the top and the two sides, with no tunnelling, diffusion or count of equivalent paths. Where two fragments meet, a constant is per site, and is to be multiplied by both coverages. The adsorbate's atoms vibrate harmonically on a rigid slab, with imaginary modes and those under 50 cm⁻¹ raised to that, which understates the entropy of what is loosely bound.", "°C": [200, 300, 400], "forward": {"rev-vdW-DF2_zero_point_change_to_the_top_eV": -0.19, "rev-vdW-DF2_prefactor_over_the_top_at_300_°C_per_s": "1.2e+12", "log10_rate_constant_per_s": {"rev-vdW-DF2": [9.4, 9.9, 10.3], "r²SCAN+rVV10": [10.0, 10.4, 10.7], "optB88-vdW": [8.4, 9.1, 9.6], "RPBE": [7.3, 8.1, 8.8], "range": [2.7, 2.3, 1.9], "range_without_RPBE": [1.6, 1.3, 1.1]}}, "backward": {"rev-vdW-DF2_zero_point_change_to_the_top_eV": -0.06, "rev-vdW-DF2_prefactor_over_the_top_at_300_°C_per_s": "1.1e+12", "log10_rate_constant_per_s": {"rev-vdW-DF2": [1.4, 3.2, 4.5], "r²SCAN+rVV10": [2.1, 3.8, 5.1], "optB88-vdW": [0.2, 2.3, 3.7], "RPBE": [-0.9, 1.3, 2.9], "range": [3.0, 2.5, 2.2], "range_without_RPBE": [1.9, 1.5, 1.4]}}, "from_the_gas": {"about": "Of an ideal gas that is trapped at every collision, and then either leaves or takes this step, on 15 sites a nm².", "collisions_per_site_and_s_at_10_Pa": [5400.0, 4900.0, 4500.0], "log10_chance_per_collision": {"rev-vdW-DF2": [0.0, 0.0, 0.0], "r²SCAN+rVV10": [0.0, 0.0, 0.0], "optB88-vdW": [0.0, 0.0, 0.0], "RPBE": [-2.1, -2.7, -3.1], "range": [2.1, 2.7, 3.1], "range_without_RPBE": [0.0, 0.0, 0.0]}}}, "in_rev-vdW-DF2": {"apart": {"Rh(C2H4)2(Cp)*": "Rh to 4 Rh; C to 2 Rh (×2); H to 1 Rh; C to 1 Rh (×4)", "Rh(cyclo[CCHCHCHCH])(C2H4)2*": "Rh to 4 Rh; C to 2 Rh; H to 1 Rh; C to 1 Rh (×5)", "H*": "H to 2 Rh"}, "along_the_path": {"before": {"eV_against_the_top_on_the_structures_mesh": -0.13, "parting_C14–H15_Å": 1.18, "bonded": "Rh to 4 Rh; C to 2 Rh (×2); H to 1 Rh (×2); C to 1 Rh (×4)"}, "top": {"eV_against_the_top_on_the_structures_mesh": 0.0, "parting_C14–H15_Å": 1.54, "bonded": "Rh to 4 Rh; C to 2 Rh (×3); H to 1 Rh (×2); C to 1 Rh (×3)"}, "after": {"eV_against_the_top_on_the_structures_mesh": -0.56, "parting_C14–H15_Å": 2.7, "bonded": "Rh to 4 Rh; C to 2 Rh (×3); H to 1 Rh; C to 1 Rh (×3); H to 2 Rh"}}, "at_the_top": {"bonds_to_the_slab_Å": {"Rh1–Rh(s)": [2.58, 2.63, 2.67, 2.8], "C2–Rh(s)": [2.12, 2.51], "H3–Rh(s)": [1.92], "C8–Rh(s)": [2.12], "C11–Rh(s)": [2.11], "C14–Rh(s)": [2.02, 2.13], "H15–Rh(s)": [1.62], "C16–Rh(s)": [2.17, 2.48], "C22–Rh(s)": [2.28]}, "own_bonds_Å": {"C2–H3": 1.16, "Rh1–C5": 2.11, "C2–C5": 1.48, "Rh1–C8": 2.43, "Rh1–H10": 1.87, "C8–H10": 1.16, "C8–C11": 1.48, "C14–C16": 1.49, "Rh1–C18": 2.15, "C16–C18": 1.49, "Rh1–C20": 2.17, "C18–C20": 1.43, "C14–C22": 1.44, "C20–C22": 1.45}, "bader_charge_e": -0.43, "bader_charges_e": {"Rh1": 0.3, "C2": -0.16, "C5": -0.08, "C8": -0.16, "C11": -0.11, "C14": -0.18, "C16": -0.14, "C18": -0.07, "C20": -0.08, "C22": -0.08}, "work_function_eV": {"clean": 5.37, "with_it": 4.53}, "d_band_centre_of_the_bonded_atoms_when_clean_eV": -1.69, "largest_move_of_a_slab_atom_Å": 0.23, "wavenumbers_cm-1": "748i 66 98 101 122 146 152 159 168 199 217 249 258 296 345 386 392 396 460 464 480 529 552 559 566 675 730 758 759 793 812 841 895 901 920 926 952 977 986 1012 1026 1034 1041 1123 1134 1134 1158 1189 1192 1273 1297 1299 1340 1357 1378 1396 1864 2317 2355 2651 2812 2928 2943 2951 3001 3031 3085 3100 3108", "structure_Å": "Rh1 0.00 0.00 1.93; C2 -1.72 -2.28 1.84; H3 -1.62 -3.43 1.83; H4 -2.80 -2.09 2.00; C5 -0.84 -1.69 2.88; H6 -1.39 -1.28 3.75; H7 -0.04 -2.36 3.19; C8 -1.77 1.65 2.13; H9 -1.44 2.66 2.41; H10 -1.30 0.93 2.90; C11 -3.24 1.47 2.08; H12 -3.60 0.50 2.45; H13 -3.82 2.31 2.50; C14 3.06 0.98 1.55; H15 4.52 1.44 1.71; C16 2.83 -0.47 1.84; H17 3.73 -1.12 2.02; C18 1.83 -0.49 2.95; H19 1.75 -1.34 3.63; C20 1.48 0.86 3.28; H21 1.03 1.18 4.22; C22 2.19 1.76 2.39; H23 2.31 2.83 2.58; Rh(s) -1.20 -1.28 0.04; Rh(s) -1.20 1.52 0.09; Rh(s) 1.59 -1.18 0.20; Rh(s) 1.53 1.59 0.21; Rh(s) -1.15 -3.92 0.04; Rh(s) -3.82 1.50 0.06; Rh(s) 4.35 1.54 0.10; Rh(s) 4.30 -1.26 0.01"}}, "notes": ["Whatever has over nine atoms other than H is in a wider cell than the rest. Each energy is taken against its own cell's clean slab."], "doubts": ["Some of these results are doubtful; see the notes after them."], "notes_on_the_results": {"doubts": ["Rh(C2H4)2(Cp)* has a ring that lies on the slab, and holds its Rh by only one carbon, so it's well on the way to splitting.", "Rh(cyclo[CCHCHCHCH])(C2H4)2* has a ring that lies on the slab, and holds its Rh by only one carbon, so it's well on the way to splitting."]}, "run_times": ["a search for a fragment's poses with the learned potential PET-MAD (148 atoms): 2,364 s on 16 vCPUs (Intel Xeon).", "a search for a step's saddles with the learned potential PET-MAD, 2 runs (148 atoms): 1,406 to 2,705 s each on 16 vCPUs (AMD EPYC, Intel Xeon).", "rev-vdW-DF2 search for a saddle and its ends in our DFT code, with the learned potential PET-MAD choosing the steps, 3 runs (148 atoms): 1,054 to 3,998 s each on 16 vCPUs (AMD EPYC, Intel Xeon).", "rev-vdW-DF2 relaxation of a slab in our DFT code (125 atoms): 209 s on 16 vCPUs (Intel Xeon).", "a run of our DFT code that needed more memory, 2 runs (125 to 148 atoms): 411 to 912 s each on 16 vCPUs (AMD EPYC, Intel Xeon).", "rev-vdW-DF2 single point on a slab in our DFT code, with a search for lower electronic states, 2 runs (125 to 148 atoms): 388 to 1,073 s each on 32 vCPUs (AMD EPYC, Intel Xeon).", "r²SCAN+rVV10 single point on a slab in our DFT code, with a search for lower electronic states, 2 runs (125 to 148 atoms): 561 to 605 s each on 16 vCPUs (Intel Xeon).", "optB88-vdW single point on a slab in our DFT code, with a search for lower electronic states, 2 runs (125 to 148 atoms): 151 to 475 s each on 16 vCPUs (AMD EPYC, Intel Xeon).", "RPBE single point on a slab in our DFT code, with a search for lower electronic states, 2 runs (125 to 148 atoms): 255 to 285 s each on 16 vCPUs (Intel Xeon).", "rev-vdW-DF2 single point on a slab in our DFT code, with a search for lower electronic states (125 atoms): 210 s on 16 vCPUs (Intel Xeon).", "searches for saddles and their ends with a learned potential, and not DFT (148 atoms): 9 s on one shared H100.", "rev-vdW-DF2 force constants of an adsorbate by finite differences in our DFT code, 4 runs (148 atoms): 1,202 to 4,980 s each on 16 vCPUs (AMD EPYC, Intel Xeon)."]}